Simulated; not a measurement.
{"title": "I* + H* → HI(g), at the two atoms of one dimer (Ge–I and Ge–H) on otherwise H-covered Ge(001)-2×1", "sort": "recombinative desorption", "process": "epitaxy on Ge from the vapour, or its doping, pretreatment or contamination", "equation": "I* + H* → HI(g)", "surface": "H-covered Ge(001)-2×1: rows of dimers, eight to a cell. Each dangling bond bears H, except at the reacting site. The site is the two atoms of one dimer (Ge and Ge), of which the first bears I and the second H. In the equation, * marks a group on the surface.", "series": [{"series": "recombinative desorption, as the reaction changes (crystal: Ge; face: (001)-2×1; cover of the other sites: H; site: the two atoms of one dimer)", "what_changes": "the reaction", "here": "I* + H* → HI(g), at the two atoms of one dimer (Ge–I and Ge–H)"}, {"series": "recombinative desorption, as the crystal changes (reaction: I* + H* → HI(g); face: (001)-2×1; cover of the other sites: H; site: the two atoms of one dimer)", "what_changes": "the crystal", "here": "Ge, at the two atoms of one dimer (Ge–I and Ge–H)"}, {"series": "recombinative desorption, as the cover of the other sites changes (reaction: I* + H* → HI(g); crystal: Ge; face: (001)-2×1; at the two atoms of one dimer (Ge–I and Ge–H))", "what_changes": "the cover of the other sites", "here": "H"}, {"series": "recombinative desorption, as the face changes (reaction: I* + H* → HI(g); crystal: Ge; cover of the other sites: H)", "what_changes": "the face", "here": "(001)-2×1, at the two atoms of one dimer (Ge–I and Ge–H)"}, {"series": "recombinative desorption, as the site changes (reaction: I* + H* → HI(g); crystal: Ge; face: (001)-2×1; cover of the other sites: H)", "what_changes": "the site", "here": "at the two atoms of one dimer (Ge–I and Ge–H)"}, {"series": "recombinative desorption, as the site's atoms change (reaction: I* + H* → HI(g); crystal: Ge; face: (001)-2×1; cover of the other sites: H; site: the two atoms of one dimer)", "what_changes": "the site's atoms", "here": "at the two atoms of one dimer (Ge–I and Ge–H)"}], "method": {"slab": "The slab has 7 atomic layers, and was built at the bulk's r²SCAN+rVV10 lattice constants. Its lowest two layers are held, as is the underside's ending of H. The top's reconstruction and cover were chosen, and weren't tested against others. For this record DFT relaxed all but the 64 held atoms of the slab's 160 (Ge₁₁₂H₄₇I), in a periodic cell of 16.00 by 16.00 Å at 90° (2.56 nm²) that is 25 Å high.", "dft": "Plane-wave PAW DFT in our DFT code, with a cutoff of 510 eV (around which the plane waves fade out), the single k-point (0.25, 0.25), Gaussian smearing of 0.02 eV and a dipole correction. Each gas is one molecule in a box, at the same cutoff. Structures were converged on r²SCAN+rVV10's own forces, to 0.03 eV/Å unless a doubt says otherwise, by our optimiser, in which a learned potential only chooses the next point. Each energy is then a single point with a search for lower electronic states, magnetic ones included. The values in HSE06-D3(BJ), rev-vdW-DF2 and RPBE are such single points on r²SCAN+rVV10's structures, and not those methods' own minima or saddles. RPBE has no dispersion term, so can put a state that dispersion binds, as it does a large adsorbed molecule, far too high.", "search": "Paths were searched with the potential PET-MAD (PET-MAD-S 1.6, learned from r²SCAN without spin), with D3(BJ) added. From 3 choices of reacting atoms it relaxed 189 poses with the bonds half made, tried to climb from 3 of them to saddles, and drove the bonds from 20 other starts, and found 16 paths, repeats included. 2 of the lowest paths were then tried in DFT. The record gives one that runs downhill from the gas if there is one, and otherwise the lowest, preferring those without side reactions. A lower path, or another reaction altogether, may exist.", "clusters": "A value “on a cluster” is the slab's in HSE06-D3(BJ), plus the named method's less HSE06-D3(BJ)'s on H13Ge9I, which is cut from each structure around the reacting atoms, with H on its 12 cut bonds. A gas is its own cluster. Those runs are our DFT code's, all-electron and scalar-relativistic, with the functionals in x2c-TZVPPall with added diffuse functions, and with no counterpoise correction. Whatever the cluster leaves out, such as most of a molecule's binding by dispersion, stays the hybrid's. As a test of the cut, the change from r²SCAN+rVV10 to HSE06-D3(BJ) in the reaction energy differs by 0.04 eV between cluster and slab, or 2% of that value.", "zero_point_terms": "They are harmonic, from the vibrations of 8 atoms at and around the reacting bonds, with all the others held. Each is for r²SCAN+rVV10's own states, and needn't suit a method whose value is between others."}, "known_errors": ["This sort of step missed our check against measurements. Against 6 measured barriers to the desorption of H₂ from Si, Ge and diamond, and of HCl and HBr from Ge, with zero-point terms added and the lowest of our mechanisms for each, r²SCAN+rVV10 was off by 0.33 eV on average (15% of their mean size), and too high in 4. On the same structures the error was 0.34 eV (15%) in HSE06-D3(BJ), 0.43 eV (19%) in rev-vdW-DF2, 0.49 eV (21%) in RPBE. Of 8 differences over 0.3 eV between those cases, r²SCAN+rVV10 had the right sign in 8, and was off by 0.63 eV (39%) on average. Most of the references rest on desorption peaks with an assumed prefactor, and are uncertain by about 15%. The largest misses, on diamond, are each for one mechanism. ", "In 94 random steps of this kind, a second search with two to four times the tries found a path more than 0.1 eV lower, or one with no barrier, in 6, where barriers averaged 1.0 eV. Six slower ones hadn't ended, and neither search can find a mechanism that wasn't among its routes.", "On our structures, mostly of non-metals, VASP's single points repeated 133 of r²SCAN+rVV10's barriers to 0.008 eV on average (1% of their mean size), and 159 reaction energies to 0.012 eV (1%). A finer k-mesh moved such values by under 0.01 eV on average (under 1%), and by 0.17 eV at most.", "Energies are electronic ones, extrapolated to no smearing, with no zero-point, thermal or entropy terms and no spin–orbit coupling. They hold for this slab and coverage, and the slab's size wasn't varied for this case."], "reacting_bonds": {"site_and_mechanism": "the two groups join and leave", "bonds_to_form": ["I159–H160"], "bonds_to_break": ["Ge12–H160"], "pairs_that_the_search_drew_together": ["Ge11–H160"], "bonds_free_to_break_or_stay": ["Ge11–I159"]}, "outcome": "No saddle was found. The atoms were dragged into the product's bonding, and fell out of it when they were let go. So as far as it was followed, the step needs only the rise to the products apart. The rest of the way to the gas wasn't calculated.", "values": [{"quantity": "rise with no saddle", "definition": "The energy of the products apart less that of the surface before the step. r²SCAN+rVV10 found no saddle on the way. The other methods didn't test for one.", "eV": {"r²SCAN+rVV10": 2.43, "HSE06-D3(BJ)": 2.51, "rev-vdW-DF2": 2.02, "RPBE": 1.67, "ωB97M-V on a cluster": 2.51}, "agreement": "The slab's 3 methods with dispersion span 0.49 eV, or 20% of r²SCAN+rVV10's value.", "zero_point_term_to_add_eV": {"r²SCAN+rVV10": -0.08}}, {"quantity": "reaction energy", "definition": "The energy of the products apart less that of the surface before the step. It's negative where the step releases energy. The surface after is the lowest of 3 relaxed forms.", "eV": {"r²SCAN+rVV10": 2.43, "HSE06-D3(BJ)": 2.51, "rev-vdW-DF2": 2.02, "RPBE": 1.67, "ωB97M-V on a cluster": 2.51}, "agreement": "The slab's 3 methods with dispersion agree on the sign, and span 0.49 eV, or 20% of r²SCAN+rVV10's value. RPBE, without dispersion, has the same sign as r²SCAN+rVV10.", "zero_point_term_to_add_eV": {"r²SCAN+rVV10": -0.08}}], "states": {"about": "All of these are r²SCAN+rVV10's, unless a key names another method. An atom's number is its place in the cell, and a bonded neighbour is any atom within about 1.3 times the sum of the covalent radii, which at a saddle can be a mere contact. Energies count from the surface before the step, with any arriving gas far away. Stiff vibrations are the harmonic ones above 1300 cm⁻¹, of the atoms around the reacting bonds alone. Bader's charges are left out where their basins were doubtful, and on a slab with covalent bonds between like atoms, where their signs can mislead. Löwdin's are on another scale, and are too positive by the electrons that their orbitals miss, as their mean shows. A slab's gap and edges are those of the whole thin slab at its k-points, surface states and underside included, so they aren't the material's own. Those points omit Γ, so they can overstate even the slab's gap, and serve only to compare states. Where a molecule has no bound empty level, its LUMO is a state of its box. The dipole is the whole cell's, and is positive where its positive end is on top.", "in_order": [{"state": "the surface before the step", "is": "a minimum", "energy_eV": 0.0, "lengths_Å": {"I159–H160": 4.03, "Ge12–H160": 1.54, "Ge11–H160": 3.35, "Ge11–I159": 2.56}, "stiff_vibrations_per_cm": [2062], "bonded_neighbours_Å": {"Ge11": "Ge23 2.45, Ge27 2.45, Ge12 2.51, I159 2.56", "Ge12": "H160 1.54, Ge28 2.45, Ge24 2.45, Ge11 2.51", "I159": "Ge11 2.56", "H160": "Ge12 1.54"}, "loewdin_charges_e": {"Ge11": 0.13, "Ge12": 0.1, "I159": -0.14, "H160": -0.01, "mean of all atoms": 0.03}, "gap_eV": {"r²SCAN+rVV10": 1.77, "HSE06-D3(BJ)": 2.17}, "band_edges_from_the_vacuum_eV": {"r²SCAN+rVV10": {"highest_filled": -5.25, "lowest_empty": -3.47}, "HSE06-D3(BJ)": {"highest_filled": -5.43, "lowest_empty": -3.26}}, "dipole_e_Å": 0.0}, {"state": "the path's start", "is": "a minimum", "energy_eV": 0.0, "lengths_Å": {"I159–H160": 4.02, "Ge12–H160": 1.54, "Ge11–H160": 3.35, "Ge11–I159": 2.56}}, {"state": "the path's end", "is": "no minimum, but the point to which the atoms were dragged", "energy_eV": 2.24, "lengths_Å": {"I159–H160": 1.62, "Ge12–H160": 3.37, "Ge11–H160": 4.02, "Ge11–I159": 4.28}}, {"state": "the surface after the step", "is": "a minimum", "bonded_neighbours_Å": {"Ge11": "Ge23 2.44, Ge27 2.44, Ge12 2.50", "Ge12": "Ge11 2.50, Ge28 2.52, Ge24 2.52"}, "loewdin_charges_e": {"Ge11": 0.21, "Ge12": -0.1, "mean of all atoms": 0.03}, "gap_eV": {"r²SCAN+rVV10": 1.11, "HSE06-D3(BJ)": 1.49}, "band_edges_from_the_vacuum_eV": {"r²SCAN+rVV10": {"highest_filled": -5.08, "lowest_empty": -3.97}, "HSE06-D3(BJ)": {"highest_filled": -5.24, "lowest_empty": -3.75}}, "dipole_e_Å": 0.15}, {"state": "the leaving gas", "is": "a molecule of HI", "lengths_Å": {"I159–H160": 1.61}, "stiff_vibrations_per_cm": [2319], "bonded_neighbours_Å": {"I159": "H160 1.61", "H160": "I159 1.61"}, "loewdin_charges_e": {"I159": -0.04, "H160": 0.11, "mean of all atoms": 0.04}, "homo_lumo_gap_eV": {"r²SCAN+rVV10": 5.62, "HSE06-D3(BJ)": 6.2}}]}, "structures": {"about": "Positions in Å of the reacting groups and the atoms that hold them, with the vacuum along +z. The slab is periodic in its plane, so two bonded atoms may be printed a cell apart. The minima and saddles are r²SCAN+rVV10's.", "the path's start": "Ge11 8.76 8.00 15.26; Ge12 11.27 8.00 15.33; Ge23 8.11 5.97 14.05; Ge24 11.89 6.00 14.07; Ge27 8.11 10.03 14.05; Ge28 11.89 10.01 14.07; I159 7.82 8.00 17.64; H160 11.75 8.00 16.79", "the surface after the step": "Ge11 9.10 8.00 14.97; Ge12 11.48 8.00 15.73; Ge23 8.10 5.96 14.08; Ge24 11.89 6.10 14.13; Ge27 8.10 10.04 14.08; Ge28 11.89 9.90 14.13"}, "run_times": ["relaxations with the learned potential PET-MAD and D3(BJ) (160 atoms): 42 s on 8 vCPUs (AMD EPYC).", "search for the step's paths with the learned potential PET-MAD and D3(BJ) (160 atoms): 2,659 s on 16 vCPUs (Intel Xeon).", "r²SCAN+rVV10 relaxation in our DFT code, with the learned potential PET-MAD choosing the steps, 4 runs (158 to 160 atoms): 94 to 158 s each on 16 vCPUs (AMD EPYC, Intel Xeon).", "r²SCAN+rVV10 single point in our DFT code, with a search for lower electronic states, 7 runs (158 to 160 atoms): 195 to 1,011 s each on 16 vCPUs (AMD EPYC, AMD EPYC 9755, Intel Xeon, Intel Xeon 6975P-C).", "r²SCAN+rVV10 search for saddles and their ends in our DFT code, with the learned potential PET-MAD choosing the steps (160 atoms): 24,371 s on 16 vCPUs (AMD EPYC).", "r²SCAN+rVV10 relaxation of a molecule in our DFT code, with the learned potential PET-MAD choosing the steps (2 atoms): 12 s on 8 vCPUs (Intel Xeon).", "r²SCAN+rVV10 single point of a molecule in our DFT code, with a search for lower electronic states (2 atoms): 27 s on 8 vCPUs (Intel Xeon).", "rev-vdW-DF2 single point of a molecule in our DFT code, with a search for lower electronic states (2 atoms): 12 s on 8 vCPUs (AMD EPYC).", "RPBE single point of a molecule in our DFT code, with a search for lower electronic states (2 atoms): 8 s on 8 vCPUs (AMD EPYC).", "HSE06-D3(BJ) single point of a molecule in our DFT code, with a search for lower electronic states (2 atoms): 14 s on 8 vCPUs (AMD EPYC).", "rev-vdW-DF2 single point in our DFT code, with a search for lower electronic states, 2 runs (158 to 160 atoms): 232 to 354 s each on 16 vCPUs (AMD EPYC 9755, Intel Xeon 6975P-C).", "RPBE single point in our DFT code, with a search for lower electronic states, 2 runs (158 to 160 atoms): 216 to 291 s each on 16 vCPUs (AMD EPYC 9755, Intel Xeon 6975P-C).", "HSE06-D3(BJ) single point in our DFT code, with a search for lower electronic states, 2 runs (158 to 160 atoms): 40 to 44 s each on one H100.", "r²SCAN+rVV10 force constants by finite differences in our DFT code, 2 runs (158 to 160 atoms): 1,591 to 3,732 s each on 16 vCPUs (AMD EPYC 9755, Intel Xeon Platinum 8259CL).", "r²SCAN+rVV10 force constants by finite differences in our DFT code (2 atoms): 26 s on 8 vCPUs (AMD EPYC).", "single points of a molecule or a capped cluster in HSE06-D3(BJ), ωB97M-V, r²SCAN+rVV10, in a triple-zeta basis, in our DFT code (23 atoms): 32 s on 16 vCPUs (AMD EPYC 9755).", "single points of a molecule or a capped cluster in HSE06-D3(BJ), ωB97M-V, r²SCAN+rVV10, in a triple-zeta basis, in our DFT code, 2 runs (2 to 21 atoms): 4 to 56 s each on 8 vCPUs (AMD EPYC 9755)."]}